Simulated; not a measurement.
{"formula": "Sr6YRh(BO3)6", "space_group": "R-3", "property": "doping limits", "method": {"name": "r²SCAN supercells of the charged native defects, at one k-point, corrected for their size, and set against HSE06's band edges", "program": "VASP 6.6.1, with our DFT code for the band edges and the permittivity, and pydefect 0.10.1 for the correction", "known_error": "Where two crystals' limits differed by 0.75 eV or more, the one with the lower value had reached the higher measured carrier density in 26 of 26 p-type pairs, mostly against three oxides, and 36 of 47 n-type ones, and in wide gaps the limits can be too hopeful by 0.7 eV or more."}, "notes": ["A limit is the Fermi level at which the first of these native defects costs nothing, and says nothing of whether a dopant dissolves or is shallow.", "The remaining notes are on the crystal's structure and ground state.", "In our tests on compounds of Rh, Ir, Pd, Pt or Au with oxygen or a halogen, the gap in r²SCAN was typically 30 to 50% narrower than HSE06's, which may itself be too wide."], "values": {"host_band_gap_eV": 4.39, "p_type_limit_above_valence_band_eV": null, "n_type_limit_below_conduction_band_eV": null, "growth_for_these_limits": "the best for each doping", "are_only_lower_bounds": true}, "structure": {"cell": {"a": 12.231, "c": 9.116}, "sites": [["Sr", "18f", 0.0427, 0.4708, 0.3034], ["Y", "3a", 0, 0, 0], ["Rh", "3b", 0, 0, 0.5], ["B", "18f", 0.0562, 0.1928, 0.2408], ["O", "18f", 0.0071, 0.2631, 0.1873], ["O", "18f", 0.0322, 0.8726, 0.1534], ["O", "18f", 0.0419, 0.1631, 0.3895]], "relaxed_in": "r²SCAN", "starting_structure": "a calculated one from the Materials Cloud three-dimensional crystals database, as copied in the data set Massive Atomic Diversity"}, "ground_state": {"method": "r²SCAN", "program": "our DFT code", "energy_above_hull_meV_per_atom": 0, "magnetic_order": "none"}, "notes_on_the_results": {"notes": ["The limits are from vacancies of Sr, Y, Rh, B and O; the vacancy of a whole BO₃ ion; interstitial Sr, Y, Rh, B and O; the antisites O on Sr, O on Y, O on Rh, O on B, Sr on O, Y on O, Y on Sr, Rh on O, Rh on Sr, B on O, Sr on Y and Sr on Rh. Net charges are in brackets, with any spin. With its electrons paired, each is taken at its usual charges, or, if it has none, at growing charges of both signs, up to one that is too great for it, and beyond 4 only as far as its ions' full charges lead. Unpaired electrons are tried where one of those states has a level for them. A listed state needn't be the defect's stable one anywhere in the gap, and at a high charge may include carriers that the host traps beside it. No molecular ion was calculated as an interstitial. The supercell has 128 atoms, and its images lie 12.2 Å apart. There, at one mean-value k-point, away from Γ, VASP relaxed 166 defect structures with PBEsol, and then, with r²SCAN, each defect's best at each charge that it held. A relaxation stops, often at its first step in the second functional, once it is predicted to gain under 4 meV more in the first or 8 meV in the second, and that gain is counted. One that runs out of steps may have up to 50 meV left. The size correction (after Kumagai and Oba) uses a static permittivity of 10.1 to 10.3 by axis.", "Aligned by the mean electrostatic potential, HSE06's valence-band top lies 1.10 eV below r²SCAN's, and its conduction-band bottom 0.54 eV above r²SCAN's, whose gap is 2.75 eV with the supercell's settings. In compounds of Rh, HSE06's gap may err either way, and the limits with it, which we haven't checked. The chemical potentials are bounded by the crystal's competing phases, calculated in our DFT code with r²SCAN at 0 K, and by O₂ at 1000 K and 1 bar, with free energies from CODATA and the NIST-JANAF tables. Any lower form of its own formula is ignored.", "p-type limit: not settled, since a calculation gave no energy for interstitial Y (3+) and interstitial Rh (3+), which might pin first. The structures that did settle put it at 0.35 eV or more, counted from the valence-band top into the gap. With the Fermi level at that value, Y on Sr (+) and the O vacancy (2+) cost nothing. This is with chemical potentials, counted from the elements at 0 K, of −5.70 eV for Sr, −8.87 eV for Y, −0.73 eV for Rh, −5.18 eV for B and −1.10 eV for O, in equilibrium with O₂ gas at 1000 K and 1 bar, solid Sr₃(BO₃)₂ from the Materials Project, solid Sr₃Rh₁₆O₃₂ from the Materials Project and solid SrB₂O₄ (structure by analogy). The limit depends on how stable solid SrB₂O₄ really is, for which only a predicted structure was used.", "In that growth, with the Fermi level at the valence-band top, the formation energies, in the order in which the donors would pin it, are −0.35 eV for Y on Sr (+), −0.69 eV for the O vacancy (2+), 0.51 eV for the BO₃ vacancy (3+), 0.93 eV for interstitial B (3+), 2.83 eV for Sr on O (4+), 1.56 eV for the BO₃ vacancy (2+, spin 1/2), 2.88 eV for Rh on O (3+), 5.01 eV for Y on O (5+), 4.64 eV for Y on O (4+, spin 1/2), 1.32 eV for Rh on Sr (+), 2.76 eV for interstitial Sr (2+), 1.41 eV for the O vacancy (+, spin 1/2), 5.42 eV for B on O (3+), 5.48 eV for Y on O (3+), 3.90 eV for Rh on O (2+, spin 1/2), 5.22 eV for Sr on O (2+), 6.76 eV for B on O (2+, spin 1/2), 3.93 eV for O on B (+), 8.33 eV for Y on O (2+, spin 1/2), 5.85 eV for Rh on O (+), 7.92 eV for B on O (+) and 11.36 eV for Y on O (+). Where a defect costs more at a greater charge, by these energies it never takes that charge with the Fermi level in the gap. Y on Sr (+) has 9 O at 2.37 to 2.97 Å and 3 B at 2.77 to 3.06 Å, where Sr had 9 O at 2.55 to 2.87 Å and 3 B at 2.91 to 3.06 Å.", "n-type limit: not settled, since a calculation gave no energy for interstitial O (2−), which might pin first. The structures that did settle put it at 1.80 eV or more, counted from the conduction-band bottom into the gap. With the Fermi level at that value, Sr on Y (−) costs nothing. This is with chemical potentials, counted from the elements at 0 K, of −4.91 eV for Sr, −7.22 eV for Y, 0.00 eV for Rh, −3.99 eV for B and −1.89 eV for O, in equilibrium with elemental Rh, solid Sr₃(BO₃)₂ from the Materials Project, solid SrB₂O₄ (structure by analogy) and solid YBO₃ (structure by analogy). The limit depends on how stable solid YBO₃ really is, for which only a predicted structure was used.", "In that growth, with the Fermi level at the conduction-band bottom, the formation energies, in the order in which the acceptors would pin it, are −1.80 eV for Sr on Y (−), −4.26 eV for the Rh vacancy (3−), −1.12 eV for Sr on Rh (−), −1.97 eV for the Sr vacancy (2−), −2.52 eV for the Y vacancy (3−), −1.65 eV for the B vacancy (3−), −0.60 eV for O on Rh (3−), −0.06 eV for the B vacancy (2−, spin 1/2), 1.09 eV for O on Y (3−), 1.31 eV for O on Sr (2−), 1.83 eV for O on B (2−, spin 1/2), 3.14 eV for O on Y (2−, spin 1/2), 4.07 eV for O on B (−), 4.82 eV for Rh on O (−) and 8.38 eV for B on O (−). Sr on Y (−) has 6 O at 2.46 Å, where Y had 6 O at 2.27 Å.", "O on Sr (4+), O on Sr (3+), O on Y (+), O on Rh (+), O on B (3+), O on B (2+), Rh on O (5+), Rh on O (4+), Rh on Sr (2+), B on O (5+), B on O (4+), the Sr vacancy (−), O on Sr (−) and O on Rh (−) are left out, since each doesn't hold that charge here, and takes electrons from the valence band or from distant atoms. Sr on O (4−), Y on O (−), Rh on O (3−), Rh on O (2−), B on O (3−) and B on O (2−) are left out, since each doesn't hold that charge here, and gives electrons to the conduction band or to distant atoms. O on Sr (2+), Sr on O (3+), O on Sr (4−), O on Y (−), O on Y (5−), O on Rh (5−), O on Rh (2−), O on B (3−), O on B (5−) and Sr on O (2−) are left out, since each gave no energy, so a limit may in truth lie deeper in the gap. Whether a defect holds a charge was tested only in PBEsol or r²SCAN, so a state that is left out might be held with the Fermi level between r²SCAN's band edge and HSE06's. Rh on Y and Rh on B weren't calculated, being neutral at the ions' usual charges. But such an added ion may take another charge, so a limit may be too hopeful. One of the runs for each of O on Sr (4+), O on Rh (+), Y on O (+), Y on O (5+), Rh on O (3+), Rh on O (5+), B on O (5+), O on Sr (2−), O on Rh (−), Sr on O (4−), Y on O (−), Rh on O (3−), B on O (−) and B on O (3−) gave no usable energy, so a cheaper form may have been missed."]}, "run_times": {"this_property": ["Our DFT code, r²SCAN single point (32 atoms, 3×3×3 k-mesh): 12 s on 4 vCPUs (AMD EPYC).", "Our DFT code, HSE06 single point with band energies (32 atoms, 3×3×3 k-mesh, bands at 2 k-points): 1.7 min on 16 vCPUs (AMD EPYC).", "Our DFT code, r²SCAN single point with band energies (32 atoms, 4×4×4 k-mesh, bands at 4 k-points): 8 s on 16 vCPUs (AMD EPYC).", "Our DFT code, r²SCAN DFPT Γ-point phonons, permittivity and Born charges with their ground state (32 atoms, 54 k-points, further k-points of its own for the field's response): 95 s on 16 vCPUs (AMD EPYC).", "pydefect, finite-size charge corrections, 154 runs: 2 to 4 s each on 4 vCPUs, summing to 6.5 min.", "Its runs, timed or not, include those on the perfect crystal, and any on an element, but not those behind its hull of competing phases."]}}